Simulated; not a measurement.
{"formula": "Ag3VO4", "space_group": "C2/c", "property": "the paramagnet's gap, local moments and mass enhancement, from its d electrons' repulsion", "method": {"name": "DFT+DMFT, starting from the crystal as relaxed in r²SCAN", "program": "w2dynamics 1.1.5; Quantum ESPRESSO 7.5; TRIQS 4.0.2", "settings": {"double_counting": "following", "kelvin": 600, "anion_u": true}, "run_in": "r²SCAN+DMFT at 600 K", "by_quantity": ["band gap: r²SCAN+DMFT at 600 K, paramagnetic"], "in_general": "Dynamical mean-field theory solves open d shells' density–density repulsion by quantum Monte Carlo, without magnetic order, spin–orbit coupling or correlations between atoms. It starts from DFT, with a fixed U lowering anions' p levels. U is from linear response (±0.5 eV), and J 70% of the atom's. Gaps are mostly within 1 eV of measurement (Fe₂O₃'s is nearly doubled), γ within about threefold. Some Mott insulators stay metallic. Its bands are r²SCAN's, or PBEsol's if that loop fails, lets a d count run away or loses a high spin. In our tests its gaps on r²SCAN's and PBEsol's bands differed by up to about 0.8 eV, either way. On r²SCAN's its γ was lower in 9 of 10 metals, typically by 15%, and so further below measurement in 8. On r²SCAN's bands over a third of the high-spin oxides of Mn, Fe and Co didn't settle, and so got no values. On PBEsol's, the fluoride MnF₂'s gap is 2 to 4 eV too narrow. Quantum ESPRESSO gives the bands and U. TRIQS gives the orbitals and lattice sums, and w2dynamics the Monte Carlo, which TRIQS repeats. Our own scripts run the loop, fit the self-energy, and derive gaps, masses and γ.", "caveats": ["A broad band may give none, though it holds many states. The gap is found from a self-energy that is continued from imaginary frequencies, so gaps that differ by under about 0.4 eV may differ only by noise.", "Hund's coupling, the double counting and the use of a U on anions were chosen here to suit measured gaps, masses and heat capacities, perhaps including this crystal's."]}, "structure": {"cell": {"a": 10.083, "b": 4.986, "c": 10.202, "beta": 115.64}, "sites": [["Ag", "4a", 0, 0, 0], ["Ag", "8f", 0.2378, 0.4528, 0.0945], ["V", "4e", 0, 0.5358, 0.25], ["O", "8f", 0.0931, 0.3329, 0.3979], ["O", "8f", 0.1207, 0.2653, 0.7127]], "relaxed_in": "r²SCAN", "starting_structure": "a measured one from the Crystallography Open Database"}, "values": {"paramagnet's_state_by_DMFT_(insulator_semimetal_bad_metal_damped_metal_or_Fermi_liquid)": "insulator", "paramagnet's_gap_by_DMFT_in_eV": 1.6, "magnetic_ions'_share_of_the_states_at_the_poorer_edge_of_the_gap_by_DMFT_taken_as_0_if_there_is_no_gap_or_a_wide_band_sets_it_in_%": 0, "mass_enhancement_by_DMFT": null, "electronic_heat_capacity_coefficient_γ_by_DMFT_per_formula_unit_in_mJ/(mol_K²)": null, "paramagnet's_largest_lasting_local_moment_along_one_axis_by_DMFT_in_μB": 0, "largest_instantaneous_local_moment_along_one_axis_by_DMFT_in_μB": 1.48}, "notes_on_the_results": {"notes": ["DFT+DMFT of the paramagnet at 600 K, by w2dynamics and TRIQS on Quantum ESPRESSO's r²SCAN bands without spin (with a GGA's pseudopotentials). The p levels are lowered by a fixed U, from linear response in other compounds: 8 eV on O. The d shells have U from linear response in PBEsol and J at 70% of the free atom's: 5.3 and 0.64 eV for V. Those of Ag1 and Ag2 have too few states just above or just below the Fermi level to count as open, and were left as bands.", "The paramagnet is an insulator, with a gap of 1.6 eV, where the bands have a gap of 1.5 eV. In their nearest 0.5 eV, the main bodies of states are 4% V d on the filled side and 66% V d on the empty one.", "V's d shell holds 2.63 electrons with its share of the bonds (2.85 in the bands), and that number fluctuates by ±1.02. Electrons in each orbital, lowest level first (x lies along a, and z at right angles to a and b): e 0.49; e 0.52; t₂ (dxy) 0.53; t₂ 0.55; t₂ (dyz) 0.55.", "V's moment is 1.48 μB at any instant, as a root mean square along one axis, and 0.00 μB of that lasts rather than being screened. Its d states peak at about −6.7, +1.1 and +2.8 eV from the middle of the gap. Peaks that lie over 1 eV away are rough, and may merge. A broad band may give none, though it holds many states. The gap is found from a self-energy that is continued from imaginary frequencies, so gaps that differ by under about 0.4 eV may differ only by noise."]}, "run_times": {"this_calculation": ["Quantum ESPRESSO, DFPT@PBEsol linear-response Hubbard U with its ground state (16 atoms, 1 perturbed atom, coarse k- and q-meshes): 69 min on 16 vCPUs (AMD EPYC)."]}}